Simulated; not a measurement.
{"formula": "MgCdSnF6", "space_group": "P312", "property": "refractive index and optical absorption", "method": {"name": "r²SCAN by independent particles, moved to HSE06's gap, without excitons, local fields, phonons or spin–orbit coupling", "program": "dft", "known_error": "In our tests on 54 crystals with direct gaps over 1.2 eV, it missed the refractive index measured below the gap by 3% on average, while Abbe numbers were about a quarter too high, and absorption near the edge was often only half the measured."}, "notes": ["The onsets rest on HSE06's gap, which is too narrow in such halides, and leave out excitons, which lower a real edge and so take back part of that error. In our tests on five, that gap lay from 1.5 eV under the measured edge of absorption to 0.3 above it.", "The remaining notes are on the crystal's structure and ground state.", "The gap of a halide in r²SCAN is typically 25 to 35% too narrow, by our tests."], "structure": {"cell": {"a": 5.576, "c": 4.958}, "sites": [["Mg", "1a", 0, 0, 0], ["Cd", "1c", "1/3", "2/3", 0], ["Sn", "1f", "2/3", "1/3", 0.5], ["F", "6l", 0.0061, 0.3023, 0.7779]], "relaxed_in": "r²SCAN", "starting_structure": "a calculated one from the Alexandria database"}, "values": {"refractive_index_at_long_wavelengths": 1.64, "electronic_permittivity": 2.69, "refractive_index_at_589_nm": 1.67, "refractive_index_at_589_nm_by_polarisation": {"across c": 1.68, "along c": 1.67}, "birefringence_at_long_wavelengths": 0.01, "birefringence_at_589_nm": 0.009, "abbe_number": 27, "onset_of_direct_absorption_at_1_per_μm_eV": 4.68, "onset_above_band_gap_eV": 0.26, "onset_of_direct_absorption_at_10_per_μm_eV": 5.06, "direct_absorption_at_589_nm_per_μm": 0, "efficiency_of_an_ideal_solar_cell_0.5_μm_thick_by_direct_absorption_percent": 0.0}, "ground_state": {"method": "r²SCAN", "program": "dft", "energy_above_hull_meV_per_atom": 91, "magnetic_order": "none"}, "notes_on_the_results": {"notes": ["Every transition is moved up by 0.90 eV, which makes the least direct gap 4.67 eV, as in HSE06. The band gap in HSE06 is 4.42 eV, and without phonons nothing is absorbed between the two.", "The transition across r²SCAN's least direct gap, at A, is allowed: its Kane energy 2|p|²/m is 2.19 eV, as a mean over polarisations (0.00 across c and 6.6 along c).", "Some polarisation reaches 1 per μm at 4.67 eV, and at 5.02 eV all of them do, a spread of 0.35 eV. By axis, it is first reached at 5.02 eV across c and 4.67 eV along c.", "Up to 12 eV, the mean ε₂, smoothed by 0.1 eV, has 5 peaks, of which the lowest in energy and the most prominent are 2.8 at 5.5 eV, 2.8 at 6.7 eV, 1.9 at 8.9 eV and 1.8 at 10.4 eV."]}, "run_times": {"this_property": ["HSE06 single point with band energies (9 atoms, 4×4×4 k-mesh, bands at 2 k-points): 31 s on 16 vCPUs (Intel Xeon).", "r²SCAN single point with independent-particle optics (9 atoms, 150 k-points, 72 bands, k·p interpolation between the k-points): 47 s on 4 vCPUs (Intel Xeon).", "r²SCAN single point with independent-particle optics (9 atoms, 150 k-points, 1 k-point for the optics, 17 empty bands): 20 s on 4 vCPUs (Intel Xeon).", "Together these used 13 vCPU-minutes."]}}